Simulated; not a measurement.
{"formula": "Ag3In2Ga", "space_group": "Cmcm", "property": "orbital make-up of the electronic states", "method": {"name": "r²SCAN, with Löwdin's projections of the states", "program": "our DFT code", "known_error": "In our tests on 61 crystals, our DFT code and VASP agreed within 0.05 eV on a centre and 1 point on a share nine times in ten, but another choice of orbitals often changes a share by 10 to 60% of itself, and typically moves a centre by 0.1 eV, or by 0.3 for an early metal's d and 0.7 for a metal's p."}, "notes": ["Our DFT code projects the states on free atoms' orbitals, made orthogonal by Löwdin's method, and our own script averages over energy, so counts and shares are approximate.", "A shell's centre is the mean energy of the middle 80% of its filled states, over all its element's atoms, and its marks are the means around their 10% and 90% points. Its count includes its share of the bonds, so a formally empty shell has one too.", "Energies are from the Fermi level, and states are counted down to −12 eV, or −17 for In 5s, In 5p, Ga 4s and Ga 4p. A shell may have gaps between its marks, so its centre is a mean and needn't be a level. Weight in a distant band can pull a mark far out, and the centre too.", "Densities of states are of both spins, and are converged to about 5%, except beside narrow peaks and in dips. Those at the Fermi level are averaged over about 0.1 eV, so beside a steep edge they take in its tail.", "The rest of the states lies in shells that aren't named, such as most elements' outer s, or in no orbital, as between the atoms. Most metals' empty p shells aren't projected on, so their neighbours' counts and shares take in part of that weight.", "These states are calculated without spin–orbit coupling, which would split In 5p."], "structure": {"cell": {"a": 10.14, "b": 8.625, "c": 5.593}, "sites": [["Ag", "4a", 0, 0, 0], ["Ag", "8e", 0.3541, 0, 0], ["In", "8g", 0.174, 0.2113, 0.25], ["Ga", "4c", 0, 0.7258, 0.25]], "relaxed_in": "r²SCAN", "starting_structure": "a calculated one from the Alexandria database"}, "values": {"filled_shells": {"Ag 4d": {"electrons_per_atom": 9.8, "centre_eV": -5.24, "lower_mark_eV": -6.3, "upper_mark_eV": -4.2}, "In 5s": {"electrons_per_atom": 1.3, "centre_eV": -5.34, "lower_mark_eV": -8.5, "upper_mark_eV": -1.2}, "In 5p": {"electrons_per_atom": 2.1, "centre_eV": -3.3, "lower_mark_eV": -7.4, "upper_mark_eV": -0.5}, "Ga 4s": {"electrons_per_atom": 1.4, "centre_eV": -5.92, "lower_mark_eV": -8.7, "upper_mark_eV": -1.4}, "Ga 4p": {"electrons_per_atom": 2.2, "centre_eV": -3.27, "lower_mark_eV": -7.1, "upper_mark_eV": -0.5}}, "states_at_the_fermi_level_per_eV_per_atom": 0.35, "mean_states_per_eV_per_atom_in_ranges_from_the_fermi_level": {"−1.5 to 0 eV": 0.35, "−0.3 to 0 eV": 0.34, "0 to 0.3 eV": 0.37, "0 to 1.5 eV": 0.31}, "shares_at_the_fermi_level_percent": {"In 5p": 42, "Ga 4p": 23, "In 5s": 11, "Ag 4d": 7, "Ga 4s": 5, "the rest": 12}, "states_at_the_fermi_level_per_eV_per_atom_of_its_element": {"Ag 4d": 0.051, "In 5s": 0.11, "In 5p": 0.43, "Ga 4s": 0.11, "Ga 4p": 0.47}}, "ground_state": {"method": "r²SCAN", "program": "our DFT code", "energy_above_hull_meV_per_atom": 69, "magnetic_order": "none"}, "notes_on_the_results": {"notes": ["Within 1.5 eV of the Fermi level the density of states, per eV and atom and averaged over about 0.1 eV, is highest (0.38) at +0.20 eV. Within 1.5 eV of the Fermi level it is lowest (0.27) at +0.95 eV."]}, "run_times": {"this_property": ["Our DFT code, r²SCAN single point with density of states (12 atoms, 252 k-points, 1,200-point k-mesh for the density of states): 64 s on 16 vCPUs (Intel Xeon)."]}}